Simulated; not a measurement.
{"material": "amorphous Ge₃₉P₁₂Se₂₇S₂₂", "nominal_atomic_percent": {"Ge": 39.0, "P": 12.0, "S": 22.0, "Se": 27.0}, "how_its_cells_were_made": "A learned potential (a NEP) cooled 6 melts of about 100 atoms (starting temperature 1200 K) at 0.7 K/ps, under 0.3 GPa, and another, PET-MAD, annealed them. VASP, in r²SCAN+rVV10 without spin, then relaxed each glass's atoms and volume at 0 K. The melts were cooled under a load, which was chosen to bring six trial glasses near their measured densities. So fast a quench leaves more disorder than a real glass has, and the composition may really crystallise or unmix.", "cell": "Number 5 of 6. One cell's values scatter about the glass's.", "atoms_in_the_cell": {"Ge": 39, "P": 12, "S": 22, "Se": 27}, "structure": {"method": "A learned potential's quench, last relaxed in r²SCAN+rVV10 by our DFT code.", "cubic_cell_side_angstrom": 13.703, "positions_angstrom": {"Ge": [[7.3, 8.52, 4.52], [7.31, 5.01, 3.18], [7.05, 1.19, 0.03], [0.31, 3.44, 0.32], [1.92, 8.71, 5.93], [0.4, 13.4, 9.74], [12.38, 9.25, 13.58], [6.13, 5.71, 13.37], [12.33, 13.66, 6.73], [1.71, 5.27, 6.37], [4.15, 6.96, 10.03], [8.73, 0.95, 7.09], [3.71, 11.83, 11.17], [9.95, 11.23, 0.8], [11.28, 11.68, 4.19], [4.39, 10.66, 4.57], [9.15, 11.41, 5.6], [8.98, 8.32, 7.75], [9.99, 3.91, 0.8], [11.6, 0.65, 0.29], [3.92, 12.76, 7.47], [2.01, 0.09, 0.05], [1.05, 6.15, 2.47], [2.48, 1.93, 7.23], [9.63, 9.02, 10.19], [6.43, 4.02, 8.45], [3.89, 0.26, 2.51], [1.85, 6.66, 12.79], [12.23, 7.33, 4.3], [6.68, 8.64, 11.55], [5.89, 2.27, 5.33], [1.44, 7.77, 9.03], [0.86, 5.41, 8.72], [5.4, 3.07, 10.68], [7.69, 11.87, 11.73], [9.12, 2.55, 10.93], [11.01, 5.84, 9.52], [10.5, 12.97, 9.63], [12.34, 9.74, 3.06]], "P": [[9.94, 11.27, 11.13], [4.97, 2.36, 7.47], [11.41, 11.45, 12.69], [0.95, 6.86, 4.75], [5.61, 0.46, 8.37], [3.67, 9.14, 11.09], [3.23, 3.72, 11.52], [7.23, 0.41, 11.37], [1.54, 8.57, 11.34], [3.9, 5.71, 12.12], [3.43, 7.91, 7.68], [5.17, 0.66, 10.55]], "S": [[4.85, 8.92, 12.89], [10.53, 9.19, 1.62], [6.69, 10.49, 10.25], [1.74, 11.98, 12.52], [6.54, 3.35, 12.67], [8.69, 12.81, 8.39], [13.16, 12.68, 4.96], [8.06, 10.42, 3.74], [0.72, 1.65, 12.7], [4.15, 0.7, 0.27], [10.6, 1.06, 5.87], [3.82, 6.05, 6.78], [2.45, 11.99, 9.06], [12.56, 6.19, 2.25], [5.05, 11.0, 6.7], [2.23, 3.77, 9.59], [8.53, 2.84, 8.23], [9.51, 1.78, 13.41], [12.52, 4.69, 8.33], [6.98, 8.32, 6.76], [2.91, 0.08, 5.83], [13.53, 10.64, 1.36]], "Se": [[10.34, 4.77, 11.47], [6.59, 4.53, 5.39], [5.32, 12.13, 2.94], [0.02, 1.38, 7.92], [9.38, 6.0, 7.8], [12.31, 11.89, 8.46], [2.11, 7.83, 1.15], [0.08, 8.98, 7.44], [11.82, 8.02, 10.15], [7.36, 0.42, 5.23], [13.59, 5.29, 12.53], [4.67, 2.34, 3.3], [1.53, 13.62, 2.37], [11.27, 1.3, 10.39], [12.15, 2.75, 1.72], [6.55, 6.87, 10.02], [5.33, 5.51, 1.97], [2.05, 4.05, 1.77], [8.84, 8.26, 12.38], [2.05, 10.5, 4.36], [1.77, 3.25, 5.28], [10.31, 13.07, 2.31], [10.5, 9.48, 6.42], [8.71, 6.9, 3.5], [5.01, 8.47, 3.87], [7.6, 11.37, 0.35], [8.61, 3.13, 2.68]]}}, "density": {"method": "The volume that VASP's r²SCAN+rVV10 gave after the learned potential's quench.", "known_error": "It was about 4% under the measured density in 32 chalcogenide glasses and films.", "g_per_cm3": 3.9}, "thermal_conductivity": {"method": "Calculated by the harmonic theory of Allen and Feldman, in r²SCAN+rVV10 without spin, by our plane-wave PAW DFT code. That relaxed the cell's atoms again at its volume, to 0.003 eV/Å, and found its force constants by perturbation theory, at 300 eV and Γ. They were interpolated to 4×4×4 wavevectors, with the long-ranged forces of the Born charges. A mode's diffusivity sums its couplings to the others by the heat flux, and we gave that sum's delta function a Gaussian's standard deviation of 0.54 meV, which is four spacings of the lower half of the modes. The modes have Bose–Einstein statistics, and the structure is frozen at every temperature. Anharmonicity, the long free paths of sound waves, any electrons' heat and a film's interfaces are left out.", "known_error": "It usually reads low, and it failed its check on changes. For about 35 chalcogenide glasses and films at room temperature, it gave a median of about 0.75 of the measured value, and 0.6 to 1.15 for eight in ten. Most bulk selenides read about 0.7, as did Ge₂Sb₂Te₅, the best-measured film, while one laboratory's films and two Te-rich glasses mostly read high. It followed the changes among bulk Ge–Ga–Se glasses, but among like tellurides it did worse than assuming none. Other temperatures are unchecked, and many such glasses soften or crystallise below 600 K.", "at_300_k_w_per_m_k": 0.211, "along_x_y_and_z_at_300_k_w_per_m_k": [0.187, 0.214, 0.23], "by_temperature_w_per_m_k": {"100 K": 0.18, "150 K": 0.197, "200 K": 0.204, "250 K": 0.208, "300 K": 0.211, "400 K": 0.213, "500 K": 0.214, "600 K": 0.215}}, "dielectric_response": {"method": "Perturbation theory in r²SCAN+rVV10 by our DFT code, on one shifted k-point, with the ions' part from the harmonic modes at Γ. One soft mode can dominate that part in a cell.", "known_error": "These weren't checked against measurements, and defect levels in a quenched cell's gap can inflate them. In 99 chalcogenide cells the electronic constant was a median 6% above that of a method in VASP, and the static one 9%. In this cell, the program warned that the k-points may be too few for this response.", "electronic_dielectric_constant": 9.06, "static_dielectric_constant": 14.1, "mean_born_charges_e": {"Ge": 2.3, "P": -0.62, "S": -1.85, "Se": -1.54}}, "run_times": ["r²SCAN+rVV10 relaxation, perturbation theory with a field and Allen–Feldman sums in our DFT code (100 atoms): 779 s on 16 vCPUs (AMD EPYC)."]}